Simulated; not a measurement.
{"formula": "Sc6Pt5", "space_group": "Immm", "property": "electric field gradients and quadrupole couplings", "method": {"name": "r²SCAN", "program": "dft", "known_error": "These runs use's own PAW data, which differ from the ground state's."}, "notes": ["The gradients are for atoms at rest. Vzz is the tensor's principal value of largest size. A coupling is the size of eQVzz/h, for the isotope's tabulated quadrupole moment Q (Stone, IAEA, INDC(NDS)-0833, 2021). A site's number counts its element's sites in the structure's order.", "Spin–orbit coupling is left out, which can move the gradients at and beside Pt. In our tests it moved some heavy elements' by next to nothing, and Bi's in Bi₂Se₃ by over half."], "caution": "Some of these results are doubtful; see the notes after them.", "structure": {"cell": {"a": 4.541, "b": 6.686, "c": 13.652}, "sites": [["Sc", "4g", 0, 0.2563, 0], ["Sc", "8l", 0, 0.2461, 0.3366], ["Pt", "2b", 0, 0.5, 0.5], ["Pt", "4i", 0, 0, 0.1681], ["Pt", "4j", 0.5, 0, 0.3306]], "relaxed_in": "r²SCAN", "starting_structure": "a calculated one from the Alexandria database"}, "values": {"sites": {"Sc1": {"Vzz_1e21_V_per_m2": 2.34, "asymmetry": 0.94, "isotope": "45Sc", "quadrupole_coupling_size_MHz": 12.4, "highest_NQR_line_MHz": 2.41}, "Sc2": {"Vzz_1e21_V_per_m2": 3.09, "asymmetry": 0.38, "isotope": "45Sc", "quadrupole_coupling_size_MHz": 16.4, "highest_NQR_line_MHz": 3.47}, "Pt1": {"Vzz_1e21_V_per_m2": -21.3, "asymmetry": 0.15, "Vzz_axis": "along b"}, "Pt2": {"Vzz_1e21_V_per_m2": 3.07, "asymmetry": 0.52, "Vzz_axis": "along b"}, "Pt3": {"Vzz_1e21_V_per_m2": -5.77, "asymmetry": 0.15, "Vzz_axis": "along c"}}}, "ground_state": {"method": "r²SCAN", "program": "dft", "energy_above_hull_meV_per_atom": 26, "magnetic_order": "none"}, "notes_on_the_results": {"notes": ["At Pt2, a coarser mesh of k-points changes the gradient by 5%.", "By Löwdin's projections in the DFT code, Pt1's d orbitals hold 8.98 electrons, and dxy + dx²−y² − (dxz + dyz)/2 − dz² is +0.03, with z along the axis of Vzz; Pt2's d orbitals hold 9.03 electrons, and dxy + dx²−y² − (dxz + dyz)/2 − dz² is −0.03, with z along the axis of Vzz; Pt3's d orbitals hold 9.03 electrons, and dxy + dx²−y² − (dxz + dyz)/2 − dz² is +0.01, with z along the axis of Vzz. These counts move charge from anions to cations, so they compare only between sites with like neighbours, and to about 0.03 electron. A positive imbalance makes Vzz more positive, but uneven p orbitals, which aren't counted, often outweigh it.", "The gradient at Pt1, Pt2 and Pt3 is what is left of large parts that cancel.", "At Sc1 and Sc2, a coarser mesh of k-points may change the gradient by up to a quarter, or by 0.04 × 10²¹ V/m² where it is small.", "We haven't compared a gradient at Pt1, Pt2 and Pt3 with measurement, so the known error doesn't cover it.", "Where the asymmetry is near 1, Vzz's sign and axis say little."]}, "run_times": {"this_property": ["r²SCAN single point with electric field gradients (11 atoms, 960 k-points): 3.4 min on 4 vCPUs (Intel Xeon).", "r²SCAN single point with electric field gradients on a coarser k-mesh as a check (11 atoms, 432 k-points): 24 s on 4 vCPUs (Intel Xeon).", "r²SCAN single point (11 atoms, 432 k-points): 38 s on 4 vCPUs (AMD EPYC).", "Together these used 18 vCPU-minutes."]}}